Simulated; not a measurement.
{"formula": "Li4ThSe4", "space_group": "C2/m", "property": "relaxed structure and formation energy", "method": {"name": "r²SCAN", "program": "our DFT code", "known_error": "On compounds other than oxides and halides in our tests, it missed measured formation enthalpies by 0.06 eV per atom and volumes by 1.6% on average. Its competing phases and elements may have used any of our builds. Put on one zero, their energies agreed within 0.13 meV per atom in nine of ten, but about one magnetic run in fifty ended in another state."}, "notes": ["A learned potential took the relaxation's first steps, and DFT finished it. No distortion of lower symmetry was looked for, except any that an order of spins or orbitals brings, so the crystal may be unstable against one.", "The values with spin–orbit coupling rest on a further run, with no atom moved. All the others leave it out. In our tests on ThN and ThTe, the coupling raised the formation energy by 0.01 eV per atom in our DFT code, but by 0.06 and 0.03 in VASP.", "The hull is built from a list of measured and predicted phases of these elements, in the same method. Most of those were relaxed by a learned potential and then loosely by DFT, which in a few left the potential's cell as it was.", "In our tests the cohesive energies of Th to Cm missed by up to 1 eV per atom.", "A label such as Li1 counts that element's sites, in the structure's order.", "The formation energy is relative to bcc Li, fcc Th and trigonal Se.", "Our list of phases has no other structure of this formula, so none was compared.", "Thorium has no stable isotope, so this crystal is radioactive.", "The gap in r²SCAN is typically 20 to 30% too narrow, by our tests."], "values": {"formation_energy_eV_per_atom": -1.6, "energy_above_hull_meV_per_atom": 30, "cohesive_energy_eV_per_atom": 4.08, "band_gap_eV": 2.53, "gap_is_direct": false, "least_direct_gap_eV": 2.6, "density_g_per_cm3": 4.29, "volume_Å3_per_atom": 24.76, "magnetic_order": "none", "formation_energy_with_spin_orbit_eV_per_atom": -1.6, "band_gap_with_spin_orbit_eV": 2.49, "least_direct_gap_with_spin_orbit_eV": 2.58, "dimensions_of_bonding": 3, "is_polar": false, "nearest_neighbours_Å": {"Li–Se": 2.54, "Th–Se": 2.88}, "neighbours": {"Li1": "5 Se (1 at 2.71, 2 at 2.72 and 2 at 2.95 Å) [LiSe₅ square pyramid]", "Li2": "4 Se (1 at 2.54, 2 at 2.61 and 1 at 2.64 Å) [LiSe₄ tetrahedron, angles 102 to 131°]", "Th": "6 Se (2 at 2.88 and 4 at 2.92 Å) [ThSe₆ octahedron]", "Se1": "5 Li (1 at 2.54, 2 at 2.61 and 2 at 2.72 Å) and 1 Th at 2.88 Å", "Se2": "4 Li (1 at 2.64, 1 at 2.71 and 2 at 2.95 Å) and 2 Th at 2.92 Å"}, "shortest_distances_of_other_pairs_Å": {"Li–Li": 3.07, "Li–Th": 3.68}, "lowest_mixture_of_other_formulas": [{"formula": "Li2Se", "space_group": "Fm-3m", "share_of_atoms": 0.667, "formation_energy_eV_per_atom": -1.429, "structure_is_from": "the Materials Project"}, {"formula": "ThSe2", "space_group": "P4/n", "share_of_atoms": 0.333, "formation_energy_eV_per_atom": -2.032, "structure_is_by_analogy": true}], "energy_above_that_mixture_meV_per_atom": 30}, "structure": {"cell": {"a": 13.313, "b": 4.153, "c": 9.954, "beta": 125.91}, "sites": [["Li", "4i", 0.2046, 0, 0.811], ["Li", "4i", 0.3446, 0, 0.624], ["Th", "2a", 0, 0, 0], ["Se", "4i", 0.2408, 0, 0.313], ["Se", "4i", 0.4185, 0, 0.1226]], "relaxed_in": "r²SCAN", "before_relaxation": {"source": "a calculated one from the Alexandria database", "space_group": "C2/m", "cell": {"a": 13.333, "b": 4.16, "c": 9.898, "beta": 125.12}, "sites": [["Li", "4i", 0.2088, 0, 0.8161], ["Li", "4i", 0.3468, 0, 0.6247], ["Th", "2a", 0, 0, 0], ["Se", "4i", 0.2383, 0, 0.3105], ["Se", "4i", 0.4184, 0, 0.1249]]}}, "notes_on_the_results": {"notes": ["Through its 5 Se, Li1 shares edges with 5 Li and 3 Th, and corners with 7 Li (Li–Se–Li 107 to 170°) and 2 Th. Through its 4 Se, Li2 shares edges with 3 Li and 2 Th, and corners with 9 Li (Li–Se–Li 105 to 170°) and 1 Th. Through its 6 Se, Th shares edges with 10 Li and 2 Th, and corners with 6 Li.", "The ThSe₂ in the mixture lies 10 meV per atom below a measured form, which is in space group Pnma (COD 9009201).", "No moments survive from a start with parallel spins.", "The band gap is indirect, from a point near k = (0, 0.19, 0) to the zone-boundary point k = (1, 0, −0.5). The least direct gap lies at a point near k = (0.84, 0, 0.12). Here k is in the reciprocal axes of the conventional cell."]}, "run_times": {"relaxation_and_ground_state": ["The learned potential PET-MAD, first guess at the structure, which DFT may not use (9 atoms): 14 s on 4 vCPUs (Intel Xeon).", "Our DFT code, r²SCAN single point, 2 runs (9 atoms): 3 s (30 k-points) and 17 s (48 k-points, spin-polarised) on 4 vCPUs.", "Our DFT code, r²SCAN relaxation, 2 runs (9 atoms, 48 k-points): 12 s (6 steps) and 19 s (4 steps) on 4 vCPUs.", "Our DFT code, r²SCAN relaxation (9 atoms, 180 k-points, 2 steps): 6 s on 16 vCPUs (AMD EPYC).", "Our DFT code, r²SCAN single point with band energies, 3 runs (9 atoms, 48 k-points): from 6 s (bands at 10 k-points) to 26 s (bands at 91 k-points) on 4 vCPUs, summing to 44 s.", "Our DFT code, r²SCAN+SOC single point with band energies (9 atoms, 30 k-points, bands at 13 k-points): 7 s on 16 vCPUs (AMD EPYC).", "Together these used 11 vCPU-minutes."]}}